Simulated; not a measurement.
{"formula": "HfAs8O18", "space_group": "C2/c", "property": "point defect", "of": {"defect": "As vacancy", "site": ["As", "8f", 0.0029, 0.284, 0.6007]}, "method": {"name": "r²SCAN supercell at one k-point, searched from several starting structures in PBEsol, corrected for its size, and set against HSE06's band edges", "program": "VASP 6.6.1, with our DFT code for the band edges and the permittivity, and pydefect 0.10.1 for the correction"}, "notes": ["Each charge's spin was chosen at a k-point that splits degenerate levels, and in PBEsol unless another came close there, so a higher one may be the true one. Only the nearest neighbours are listed, so longer bonds may be left out.", "The remaining notes are on the crystal's structure and ground state.", "The gap in r²SCAN is typically 20 to 30% too narrow, by our tests."], "caution": "Some of these results are doubtful; see the notes after them.", "values": {"stable_charges": null, "transition_levels": null, "formation_energy_with_fermi_level_at_valence_band_top_eV": null, "formation_energy_with_fermi_level_in_mid_gap_eV": null}, "structure": {"cell": {"a": 17.928, "b": 4.88, "c": 17.132, "beta": 98.29}, "sites": [["Hf", "4e", 0, 0.2089, 0.25], ["As", "8f", 0.0029, 0.284, 0.6007], ["As", "8f", 0.125, 0.3014, 0.4823], ["As", "8f", 0.1425, 0.2919, 0.7741], ["As", "8f", 0.1953, 0.3327, 0.1364], ["O", "8f", 0.0355, 0.0245, 0.8559], ["O", "8f", 0.0458, 0.4593, 0.1542], ["O", "8f", 0.0672, 0.1385, 0.5476], ["O", "8f", 0.0687, 0.3878, 0.9718], ["O", "8f", 0.0898, 0.4639, 0.3072], ["O", "8f", 0.0984, 0.0259, 0.7276], ["O", "8f", 0.1955, 0.4354, 0.5558], ["O", "8f", 0.2021, 0.1931, 0.8572], ["O", "8f", 0.206, 0.4108, 0.7153]], "relaxed_in": "r²SCAN", "starting_structure": "a guess, made by putting other elements into another crystal's structure, and relaxing or resizing it with learned potentials"}, "ground_state": {"method": "r²SCAN", "program": "our DFT code", "energy_above_hull_meV_per_atom": 0, "magnetic_order": "none"}, "notes_on_the_results": {"notes": ["Charges from +3 to −1 were calculated, in a supercell of 108 atoms whose images lie 9.3 Å apart. There, at one mean-value k-point, away from Γ, VASP relaxed 23 defect structures with PBEsol, and then, with r²SCAN, the best at each charge that the defect held. A relaxation stops, often at its first step in the second functional, once it is predicted to gain under 4 meV more in the first or 8 meV in the second, and that gain is counted. One that runs out of steps may have up to 50 meV left. The size correction (after Kumagai and Oba) uses a static permittivity of 8.6 to 10.4 by axis. Of three sites it is on the one that is lowest at a charge of +1, by 0.30 and 1.63 eV in PBEsol. Its other charges were started only there, and on another site its levels may differ. Of the four sites that As has, only three were calculated.", "The band edges are HSE06's, by our DFT code, 5.1 eV apart. Aligned by the mean electrostatic potential, HSE06's valence-band top lies 0.56 eV below r²SCAN's, and its conduction-band bottom 0.51 eV above r²SCAN's, whose gap is 4.08 eV with the supercell's settings. These values leave out spin–orbit coupling, which hardly changes the ground state's gap. Unless it is said below, a deep level stays put while those edges move, so its depth changes by that edge's shift.", "The defect's levels aren't settled, since at a charge of −1 a run didn't finish or didn't settle.", "The study goes on without counting those runs of the defect, so none of the numbers below is settled. As the Fermi level rises through the gap, the defect's charge goes from +3 to +2, then +1, then 0, then −1. (+3/+2) lies 0.43 eV above the valence-band top and 4.72 eV below the conduction-band bottom. (+2/+1) lies 1.69 eV above the valence-band top and 3.45 eV below the conduction-band bottom. (+1/0) lies 1.83 eV above the valence-band top and 3.31 eV below the conduction-band bottom. (0/−1) lies 3.32 eV above the valence-band top and 1.82 eV below the conduction-band bottom.", "At a charge of +1, with two unpaired electrons and 91% of the atoms' spin on two O, one O atom nearby moves 1.8 Å, and then has 2 As at 1.72 to 1.93 Å, while 2 other O atoms move 1.4 to 1.5 Å, and 6 atoms have between them formed 1 O–O bond of 1.24 Å and 3 As–O bonds of 1.72 to 1.93 Å. At a charge of 0, with one unpaired electron and 95% of the atoms' spin on two O, one O atom nearby moves 1.7 Å, and then has 2 As at 1.71 to 1.94 Å, while 2 other O atoms move 1.5 to 1.6 Å, and 6 atoms have between them formed 1 O–O bond of 1.34 Å and 3 As–O bonds of 1.71 to 1.94 Å. At a charge of +2, with one unpaired electron and 73% of the atoms' spin on one O, one O atom nearby moves 2.0 Å away from the site, and then has 1 As at 1.61 Å, while one other O atom moves 1.2 Å, and 8 atoms have between them formed 5 As–O bonds of 1.61 to 2.09 Å and 1 As–As bond of 2.73 Å. At a charge of +3, one O atom nearby moves 1.7 Å away from the site, and then has 1 As at 1.63 Å, while 2 other O atoms move 0.9 to 1.3 Å, and 14 atoms have between them formed 8 As–O bonds of 1.63 to 2.07 Å and 1 As–As bond of 2.68 Å. At a charge of −1, with two unpaired electrons and 71% of the atoms' spin on three O, one O atom nearby moves 1.3 Å, and then has 1 O at 1.31 Å, while 2 other O atoms move 0.8 to 1.2 Å, and 6 atoms have between them formed 1 O–O bond of 1.31 Å and 2 As–O bonds of 1.76 to 2.03 Å.", "Formation energy, not settled: 5.38 eV with the Fermi level in mid-gap (1.43 eV at the valence-band top and 3.56 eV at the conduction-band bottom), under the conditions of growth that favour the defect most, with a chemical potential, counted from the element at 0 K, of −1.52 eV for As, in equilibrium with O₂ gas at 1000 K and 1 bar and solid HfAs₂O₇ (structure by analogy). Under the conditions that favour it least, it costs 0.03 eV more.", "At a charge of +1 the defect can capture an electron from the conduction-band bottom, which frees 3.31 eV. Its luminescence isn't settled, since its levels aren't, so these numbers are only for information. The atoms then move, by 5.1 amu^½ Å in mass-weighted distance, and give 1.31 eV to phonons, so the emission peaks at 2.00 eV. Of that relaxation, 0.24 eV is the correction for the cell's size, mostly for the ions' polarisation beyond it. The motion and its forces are only those within the cell. By the forces that set off that motion, the phonons' mean energy is 85 meV, and so the Huang–Rhys factor is 15. That makes the band 0.79 eV wide at half its height in the cold, and 0.82 eV at 300 K. The two states' parabolas cross 0.76 eV up, which is the classical barrier to capture without light. Any error in HSE06's gap passes into these energies.", "At a charge of −1 at least one starting structure didn't settle, or rearranged the whole cell, and is left out. The spin isn't settled, since with no unpaired electrons the charge of −1 lies only about 0.15 eV higher than with two."], "on_the_method": {"known_error": "This sort of defect wasn't checked systematically, but donors' levels deeper than 0.1 eV were 0.4 eV from measured ones on average, and anion vacancies' 0.6 eV; formation energies were 0.5 eV off for Schottky and Frenkel pairs, nearly all in halides, and a like calculation of neutral oxygen vacancies was 0.8 eV off."}}, "run_times": {"this_property": ["Our DFT code, HSE06 single point with band energies (54 atoms, 15 k-points, bands at 5 k-points): 4.8 min on 32 vCPUs (AMD EPYC).", "Our DFT code, r²SCAN single point with band energies (54 atoms, 36 k-points, bands at 4 k-points): 12 s on 16 vCPUs (AMD EPYC).", "Our DFT code, r²SCAN DFPT Γ-point phonons, permittivity and Born charges with their ground state (54 atoms, 15 k-points, further k-points of its own for the field's response): 7.5 min on 16 vCPUs (Intel Xeon).", "pydefect, finite-size charge corrections, 25 runs: 2 to 4 s each on 4 vCPUs, summing to 61 s.", "Its runs, timed or not, include those on the perfect crystal, and any on an element, but not those behind its hull of competing phases."]}}